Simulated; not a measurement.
{"formula": "ErBi2O4Cl", "space_group": "P4/mmm", "property": "band gap under pressure", "method": {"name": "r²SCAN, from cells of slightly less and more volume with the shape and atoms relaxed, at 0 K", "program": "our DFT code", "known_error": "In our tests of r²SCAN on nine mostly stiff crystals without moments, the gap's dE/d ln V was on average 1.0 eV from the measured one and its dE/dP 7 meV per GPa, though a soft crystal's error per GPa can be many times that; none of those tests used our PAW files with 4f in the core."}, "notes": ["With 4f held in the core, the band edges are those of the other electrons, and the real crystal may have a 4f level between them.", "The slopes leave out spin–orbit coupling, which can change them.", "The remaining notes are on the crystal's structure and ground state.", "Er is calculated as trivalent, with its 4f electrons held in the core, so their moment and levels are left out. Its PAW file is pslibrary's, regenerated with an added f projector that was set by agreement with VASP.", "The gap in r²SCAN is typically 20 to 30% too narrow, by our tests.", "With spin–orbit coupling a gap in r²SCAN is usually too narrow, so it needn't be nearer the real one than the gap without.", "The ground state's values with spin–orbit coupling are our DFT code's without it, plus the changes that VASP finds in r²SCAN, since our DFT code can't add it with our PAW files that hold 4f electrons in the core."], "caution": "The crystal's structure or ground state is in some doubt; see the notes after the results.", "values": {"gap_slope_with_pressure_meV_per_GPa": -19.6, "gap_slope_with_log_volume_eV": 1.39, "least_direct_gap_slope_with_log_volume_eV": 2.16, "hydrostatic_bulk_modulus_GPa": 71.2}, "structure": {"cell": {"a": 3.84, "c": 8.956}, "sites": [["Er", "1a", 0, 0, 0], ["Bi", "2h", 0.5, 0.5, 0.2761], ["O", "4i", 0, 0.5, 0.1513], ["Cl", "1b", 0, 0, 0.5]], "relaxed_in": "r²SCAN", "starting_structure": "a measured one from the Crystallography Open Database"}, "ground_state": {"method": "r²SCAN", "program": "our DFT code", "energy_above_hull_meV_per_atom": 0, "band_gap_eV": 1.92, "band_gap_with_spin_orbit_eV": 1.76, "magnetic_order_without_4f_moments": "none"}, "notes_on_the_results": {"notes": ["With 2% less and more volume (steps of 0.02 in ln V), and the shape and atoms relaxed, the pressure changes by +1.51 and −1.34 GPa, which is a bulk modulus of 71.2 GPa. Each 1% of volume changes a by 0.17% and c by 0.65%.", "The r²SCAN gap changes by −26 meV when squeezed and by +29 meV when stretched, so dE/d ln V is 1.39 eV and dE/dP is −19.6 meV per GPa.", "The least direct gap changes by −45 meV when squeezed and by +42 meV when stretched, so its dE/d ln V is 2.16 eV and its dE/dP is −30.3 meV per GPa.", "The remaining notes are on the crystal's structure and ground state.", "The ground state's band edges weren't searched for again with spin–orbit coupling, so its gap with that may be too wide."]}, "run_times": {"this_property": ["Our DFT code, r²SCAN relaxation in a fixed cell, 5 runs (8 atoms, 294 k-points): from 10 s (1 step) to 20 s (4 steps) on 4 vCPUs (AMD EPYC), summing to 73 s.", "Our DFT code, r²SCAN single point with band energies, 3 runs (8 atoms, 72 k-points): from 6 s (bands at 25 k-points) to 8 s (bands at 27 k-points) on 4 vCPUs (AMD EPYC), summing to 21 s.", "Together these used 6.3 vCPU-minutes."]}}